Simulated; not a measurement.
{"formula": "MoS2", "space_group": "P6_3/mmc", "property": "point defect", "of": {"defect": "Ce on Mo's site"}, "method": {"name": "HSE06 supercell at one k-point, with the atoms relaxed from where r²SCAN+rVV10 left them after a search in PBEsol, and corrected for its size", "program": "VASP 6.6.1, with our DFT code for the band gap and the permittivities, and pydefect 0.10.1 for the correction", "known_error": "Levels of a 4f shell weren't checked against measurement, but in r²SCAN Eu's lay 1.1 and 2.9 eV nearer the valence band, in two crystals, than an empirical model of spectra puts them; those tests had no relaxation in the hybrid. This method failed a later check on impurities of many sorts, though it would have passed without the cases in Ge. It missed 11 of 52 measured levels, and we allowed at most a fifth. With each missed one put at a band edge, it was off by 17% of the gap on average, and a guess of mid-gap by 24%. That leaves out 54 more, which it hadn't settled or hadn't been run for. Of the 33 in hosts other than Ge it missed 2, and was off by 9%, against that guess's 24%."}, "notes": ["Charges from +2 to −2 were calculated, in a supercell of 54 atoms whose images lie 9.5 Å apart. There, at one mean-value k-point, away from Γ, VASP relaxed 21 defect structures with PBEsol, and then, with r²SCAN+rVV10, the best at each charge that the defect held. A relaxation stops, often at its first step in the second functional, once it is predicted to gain under 4 meV more in the first or 8 meV in the second, and that gain is counted. One that runs out of steps may have up to 50 meV left. The size correction (after Kumagai and Oba) uses a static permittivity of 5.8 to 14.8 by axis.", "An electron that might trap itself beside it wasn't sought. Only the nearest neighbours are listed, so longer bonds may be left out."], "caution": "The crystal's structure or ground state is in some doubt; see the notes after the results.", "values": {"stable_charges": null, "transition_levels": null}, "structure": {"cell": {"a": 3.173, "c": 12.435}, "sites": [["Mo", "2c", "1/3", "2/3", 0.25], ["S", "4f", "1/3", "2/3", 0.6249]], "relaxed_in": "r²SCAN+rVV10", "starting_structure": "a measured one from the Crystallography Open Database"}, "ground_state": {"method": "r²SCAN+rVV10", "program": "our DFT code", "energy_above_hull_meV_per_atom": 0, "magnetic_order": "none"}, "notes_on_the_results": {"notes": ["The defect's levels aren't settled, since not every starting structure settled in the search for a distortion that traps a hole there. What follows is what came out all the same, and none of it is settled.", "VASP then relaxed the perfect cell and five of the defect's structures in HSE06, on the same lattice but without dispersion forces. The perfect cell's atoms moved by up to 0.02 Å, which gained 0.19 eV, and the defect's structures were given the same moves beforehand. The valence-band top is the perfect cell's highest level, moved by r²SCAN's step from its k-point to the true top. The gap of 1.45 eV is HSE06's by our DFT code on r²SCAN's structure, less the 0.02 eV by which relaxing narrowed it at the cell's k-point.", "As the Fermi level rises through the gap, the defect's charge goes from 0 to −1, then −2. (0/−1) lies 0.20 eV above the valence-band top and 1.25 eV below the conduction-band bottom. (−1/−2) lies 0.76 eV above the valence-band top and 0.70 eV below the conduction-band bottom.", "Counting from the valence-band top, the study from r²SCAN+rVV10's energies, in HSE06's gap of 1.47 eV on r²SCAN's structure, has (0/−1) at 0.30 eV; (−1/−2) at 0.75 eV.", "At a charge of 0, it has 6 S at 2.59 Å, where Mo had 6 S at 2.39 Å. At a charge of −1, with one unpaired electron and 78% of the atoms' spin on six Mo and one Ce, it has 6 S at 2.60 Å, where Mo had 6 S at 2.39 Å. At a charge of −2, it has 6 S at 2.60 Å, where Mo had 6 S at 2.39 Å.", "In HSE06 some of the charge is in a band at a charge of +2 and +1, so those are left out.", "The defect's own relaxation in HSE06 gained 0.00 eV at 0, 0.00 eV at −1 and 0.00 eV at −2.", "At a charge of −2 the defect can capture a hole from the valence-band top, which frees 0.76 eV. Its luminescence isn't settled, since its levels aren't, so these numbers are only for information. The atoms then move, by 0.4 amu^½ Å in mass-weighted distance, and give 0.02 eV to phonons, so the emission peaks at 0.73 eV. They relax too little within the cell for the phonons' energy to be told from noise, but by a classical estimate the band is 0.08 eV wide at half its height at 300 K. As it came, that energy is 42 meV, for a Huang–Rhys factor of 0.6, which is only for information. The two states' parabolas cross 5.7 eV up, which is the classical barrier to capture without light. Any error in HSE06's gap passes into these energies.", "Where Ce has a partly filled d or f shell, its levels are less sure, since its starting structures and spins come from semilocal functionals, and a hybrid too can misplace such a shell. Spin–orbit coupling is left out, though it is strong in the f shell of Ce. Not every starting structure settled in the search for a distortion that traps a hole at a charge of 0, so a lower state at a charge of +1 may have been missed.", "No functional gave this defect settled charges or levels, so there are none to compare. The defect wasn't calculated in DD-RSH-CAM.", "Across a series of dopants on Mo's site in this crystal, r²SCAN+rVV10, HSE06 and DD-RSH-CAM agree on the trend of the levels that all three give as values. Among 20 dopants, 224 pairs of those levels have the same charges and lie at least 5% of the gap apart in some functional, and all three put 224 of these pairs in the same order. That leaves out any level that one of them doesn't settle, on which they may agree less. On whether a dopant can turn positive, negative, both or neither anywhere in the gap, they agree for 19 of the 20 whose stable charges all three give.", "The remaining notes are on the crystal's structure and ground state.", "At its size, the gap in r²SCAN+rVV10 is typically 20 to 40% too narrow, by our tests, and can be under half the real one."]}, "run_times": {"this_property": ["Our DFT code, r²SCAN single point, 2 runs (6 atoms): 4 s (98 k-points) and 9 s (432 k-points) on 4 vCPUs (Intel Xeon).", "Our DFT code, r²SCAN single point with band energies, 4 runs (6 atoms): from 7 s (98 k-points, bands at 8 k-points) to 11 s (98 k-points, bands at 79 k-points) on 4 vCPUs (Intel Xeon), summing to 34 s.", "Our DFT code, HSE06 single point with band energies (6 atoms, 243 k-points, bands at 4 k-points): 47 s on 16 vCPUs (Intel Xeon).", "Our DFT code, r²SCAN DFPT Γ-point phonons, permittivity and Born charges with their ground state (6 atoms, 243 k-points, further k-points of its own for the field's response): 12 s on 16 vCPUs (Intel Xeon).", "pydefect, finite-size charge corrections, 27 runs: 2 to 3 s each on 4 vCPUs, summing to 58 s.", "Its runs, timed or not, include those on the perfect crystal, and the semilocal search for the defect's structures."]}}